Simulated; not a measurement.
{"formula": "Y4C2P", "space_group": "Cmcm", "property": "Bader charges", "method": {"name": "r²SCAN, with Bader's analysis of the density", "program": "our DFT code", "known_error": "In our tests on over 100 crystals, our DFT code's and VASP's mean charges of an element differed by 0.01 e in the median, and by about 0.3 e at most, in perchlorates, where our DFT code's match a calculation with all the electrons."}, "notes": ["Sites are numbered by element in the order of the structure's list, and are given only where an element's atoms differ by 0.05 e or more.", "A Bader charge is not an oxidation state: in a salt it's usually smaller, and in an alloy it also counts how the atoms share the space.", "Our own script averages the atoms' charges, and gives any maximum of the density on a bond between two like atoms of a non-metal or metalloid to those atoms.", "Electrons between the atoms, as in an electride, count as an atom's unless the density has a maximum there.", "The remaining notes are on the crystal's structure and ground state.", "r²SCAN can give a metal moments that are too large, or that the real one lacks, and can choose the wrong order."], "caution": "The crystal's structure or ground state is in some doubt; see the notes after the results.", "structure": {"cell": {"a": 3.741, "b": 12.077, "c": 12.362}, "sites": [["Y", "4a", 0, 0, 0], ["Y", "4c", 0, 0.4395, 0.25], ["Y", "8f", 0, 0.2657, 0.6097], ["C", "8f", 0, 0.3648, 0.0601], ["P", "4c", 0, 0.1109, 0.25]], "relaxed_in": "r²SCAN", "starting_structure": "a calculated one from the Alexandria database"}, "values": {"mean_charges_e": {"Y": 1.68, "C": -2.3, "P": -2.01}, "charges_of_unlike_sites_e": {"Y1": 1.84, "Y2": 1.57, "Y3": 1.66}, "mean_basin_volumes_Å3": {"Y": 16.1, "C": 21.3, "P": 31.6}, "electrons_outside_the_atoms_per_formula_unit": 0.1}, "ground_state": {"method": "r²SCAN", "program": "our DFT code", "energy_above_hull_meV_per_atom": 0, "magnetic_order": "ferromagnetic", "kind_of_order_is_decided_in_this_method": false}, "notes_on_the_results": {"notes": ["The density has maxima away from the nuclei, whose 0.10 electrons per formula unit belong to no atom.", "The remaining notes are on the crystal's structure and ground state.", "The magnetic order is undecided, since a rougher run with opposed spins, which are slight within the atomic spheres, ended near or below parallel spins and wasn't followed up."]}, "run_times": {"this_property": ["Our DFT code, r²SCAN single point with Bader charges (14 atoms, 324 k-points, spin-polarised): 38 s on 16 vCPUs (AMD EPYC)."]}}